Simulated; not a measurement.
{"material": "amorphous SiO₂/largely crystalline HfO₂ with an oxide layer of 75% Dy and 25% Gd", "family": "dipole layers between amorphous silica and largely crystalline hafnia", "design": {"dopant": "Gd", "codopant": "Dy", "share": 75}, "added_cations_1e14_per_cm2": {"Dy": 5.44, "Gd": 1.81}, "method": "Learned potentials made this structure. NEP89 quenched the two films, and PET-MAD relaxed them, and then, with every mass set to 25 u, melted the middle of the stack at 5000 K, held it at 3200 K for 4.5 ps, cooled it to 1400 K in 9 ps and then to 100 K, and relaxed it. r²SCAN in VASP at 420 eV (PAW, Γ point, dipole correction) then relaxed it for up to 12 steps, towards 0.12 eV/Å. Atoms tagged 0 stayed where the potentials put them, and those tagged 2 moved as one body. A threshold shift is the vacuum step of a blank, which is the same stack with a layer of HfO₂, less this stack's. The learned potential is poor for open 4f shells, so it melted Y in place of Dy, and only the DFT relaxation tells the two apart. There Dy is trivalent, with its 4f electrons held in the core, so their levels are left out of the gap. The learned potential is poor for open 4f shells, so it melted Y in place of Gd, and only the DFT relaxation tells the two apart. There Gd is trivalent, with its 4f electrons held in the core, so their levels are left out of the gap. Our DFT code has no PAW file of Eu, Gd or Yb with 4f in the core, so VASP calculated these cells. The undoped ones are our DFT code's.", "check_against_measurements": "This method missed its check: for six elements, differences between mean shifts were 0.32 V off, where 0.25 was allowed and predicting no change gives 0.44. That supports a large change's direction, and not its size. The other quantities are unchecked. Measured with Dy alone, in other stacks: about −0.25 V from a 1 nm cap, of which an unknown share reached the interface (Van Elshocht et al., Journal of Vacuum Science and Technology B 27, 209, 2009). Measured with Gd alone, in other stacks: about −0.35 V from a cap of unknown dose, though +0.11 V without the gate's silicon overlayer (Caraveo-Frescas et al., Applied Physics Letters, 2012).", "limits": "There is no silicon channel, gate metal or fixed charge, and the layer was put at the interface by hand. The potentials have no explicit long-range electrostatics. PET-MAD's energies favour large dipoles more than r²SCAN's do, so it probably exaggerates differences between layers. The slab's free faces can set its gap. The melt's height is fixed by an assumed volume for each oxide, which the added thickness mostly repeats.", "note": "This is one small glass. Its step scatters from glass to glass by 0.6 to 1.2 V, depending on the layer, so only the mean of many is a prediction. A state's shares are of its weight inside VASP's PAW spheres, and another division would give other shares.", "caution": "Some of these results are doubtful; see the notes after them.", "zero_of_the_shifts": "The blank only adds HfO₂ to HfO₂, which should shift nothing, yet its vacuum step lies 0.26 ± 0.05 V from that of the stack with no layer, for an unknown cause. So the zero of these shifts is unsure by about that much, and those from the blank were mostly more negative than the measured ones.", "threshold_shift_of_all_cells_V": {"mean": -0.451, "standard_error": 0.075, "cells": 128, "mean_from_the_stack_with_no_layer": -0.186}, "r2SCAN": {"vacuum_step_hafnia_less_silica_eV": -0.117, "slab_gap_eV": 3.844, "highest_filled_state_shares": {"Si": 0.0, "O": 0.9, "Hf": 0.08, "Gd": 0.0, "Dy": 0.02}, "lowest_empty_state_shares": {"Si": 0.37, "O": 0.54, "Hf": 0.0, "Gd": 0.03, "Dy": 0.05}, "threshold_shift_V": -1.966, "largest_force_left_eV_per_angstrom": 0.11, "dopants": {"Dy": {"effective_coordination_number": 5.42, "oxygen_bond_angstrom": 2.28, "share_of_its_oxygens_on_Si": 0.45, "share_of_its_oxygens_on_Hf": 0.61}, "Gd": {"effective_coordination_number": 4.1, "oxygen_bond_angstrom": 2.272, "share_of_its_oxygens_on_Si": 0.56, "share_of_its_oxygens_on_Hf": 0.56}}, "Si_O_Si_bridges": 39, "oxygens_on_one_Si": 17, "O_O_bonds": 0}, "structure_from_the_learned_potentials": {"cell_angstrom": [10.5, 10.5, 29.0], "elements": "Si Si Si O O Si O Si O O O O O Si O Si O Si O O O Si O O Si O O O O O Si Si Si O Si Si O Si O O O O Si O Si O O O O O Si Si O O O Si Si O O O Si O O Si O O O O O O O O Hf O O O Hf O O O O O O O O O O O Hf Hf O O O O Hf O Hf Hf Hf Hf Hf O O O O Hf O Hf O Hf Hf O O O O Hf O O Hf O Hf Hf Hf O O Hf Hf O Hf Hf O O O O Hf O O O O O O O O O O O Gd Dy O Dy Dy O O Gd O Dy O O O O O O Dy Dy", "tags": "10000010011110101010001000001111110011000001101000111111111011110110100012221221221222211111122111212121121212221121112221122111221221211122122111111111111111111111", "positions_angstrom": [[4.123, 5.971, 11.825], [4.351, 6.326, 8.666], [2.448, 8.462, 7.817], [2.838, 4.144, 5.977], [7.627, 9.33, 5.119], [5.653, 1.527, 7.566], [5.16, 0.737, 8.872], [7.677, 0.293, 5.814], [6.146, 0.677, 6.247], [4.069, 4.789, 15.77], [6.452, 9.346, 12.111], [3.827, 6.292, 10.216], [4.205, 9.92, 13.314], [7.079, 5.138, 5.919], [7.898, 6.652, 9.868], [1.261, 4.443, 6.227], [0.116, 6.471, 10.081], [0.442, 7.311, 6.168], [4.213, 9.482, 10.654], [1.574, 8.473, 6.434], [0.241, 3.421, 5.426], [9.214, 2.897, 5.742], [9.007, 5.051, 11.837], [8.537, 1.519, 5.083], [8.112, 7.9, 5.749], [5.745, 7.101, 8.508], [7.882, 7.853, 7.37], [10.353, 6.924, 7.618], [9.382, 4.708, 9.155], [8.797, 10.474, 12.085], [0.526, 8.174, 10.345], [9.492, 0.061, 10.617], [9.063, 5.676, 10.429], [1.129, 8.372, 11.768], [7.291, 6.694, 8.359], [4.309, 4.074, 6.655], [1.435, 3.054, 11.423], [7.297, 0.179, 12.775], [3.362, 9.729, 8.165], [4.557, 2.524, 6.968], [8.149, 4.062, 5.358], [8.451, 0.153, 7.231], [8.473, 1.536, 8.1], [9.649, 9.021, 10.08], [3.855, 0.044, 9.479], [7.405, 5.312, 7.511], [1.496, 8.394, 9.107], [3.285, 7.091, 7.731], [7.002, 2.208, 8.17], [9.685, 7.836, 5.315], [4.824, 9.088, 12.086], [10.196, 7.09, 14.893], [5.33, 4.934, 11.94], [2.841, 5.684, 12.797], [4.714, 7.484, 12.448], [9.944, 2.225, 14.569], [1.75, 1.524, 11.195], [8.796, 1.095, 9.61], [0.471, 0.622, 10.792], [4.376, 4.826, 8.09], [3.21, 0.637, 13.83], [9.444, 7.914, 13.669], [0.989, 2.8, 14.535], [0.083, 5.584, 8.528], [0.984, 4.418, 7.846], [2.865, 1.178, 10.05], [2.144, 0.726, 12.578], [9.368, 2.627, 7.34], [3.067, 7.062, 17.147], [7.318, 6.586, 5.185], [1.026, 5.926, 5.589], [5.529, 4.662, 5.73], [1.196, 9.813, 19.718], [3.859, 6.411, 22.095], [6.346, 1.164, 23.854], [3.859, 9.91, 22.096], [6.433, 3.069, 19.694], [6.388, 6.411, 21.897], [1.141, 6.407, 21.918], [5.292, 6.587, 18.281], [6.345, 4.662, 23.851], [3.547, 1.157, 23.914], [8.139, 2.445, 18.959], [8.786, 8.158, 23.917], [1.101, 4.657, 23.874], [6.346, 8.167, 23.847], [9.116, 2.904, 22.102], [9.33, 2.733, 15.997], [4.241, 1.129, 18.184], [3.927, 8.197, 18.536], [5.268, 9.661, 17.991], [2.306, 4.864, 19.389], [2.391, 7.937, 19.794], [6.388, 9.918, 21.893], [2.398, 6.408, 23.497], [5.44, 1.01, 16.314], [1.042, 6.359, 19.801], [9.214, 4.073, 18.547], [10.233, 1.155, 22.397], [6.441, 9.817, 16.166], [7.639, 9.909, 23.482], [5.24, 8.188, 20.267], [1.143, 9.909, 21.916], [0.438, 2.93, 18.119], [10.398, 8.25, 20.207], [2.398, 2.906, 23.497], [9.284, 7.589, 16.144], [10.23, 4.655, 22.4], [9.129, 3.084, 13.466], [7.639, 6.408, 23.484], [2.398, 9.908, 23.498], [9.115, 9.906, 22.1], [8.094, 4.963, 17.164], [3.088, 2.079, 19.517], [6.39, 2.907, 21.894], [1.416, 2.948, 19.84], [5.646, 8.135, 15.338], [5.324, 3.098, 17.944], [7.638, 2.905, 23.483], [3.546, 8.158, 23.914], [4.977, 4.66, 22.378], [8.316, 4.432, 15.35], [6.517, 6.385, 19.821], [1.143, 2.902, 21.915], [3.861, 2.909, 22.098], [9.367, 8.196, 18.039], [4.809, 2.874, 15.611], [5.165, 4.693, 20.234], [4.976, 8.162, 22.376], [4.978, 1.16, 22.377], [3.985, 2.018, 14.024], [1.102, 8.159, 23.874], [8.785, 4.655, 23.915], [3.109, 2.135, 16.797], [10.232, 8.158, 22.399], [10.416, 4.555, 20.303], [0.395, 1.116, 20.268], [5.569, 1.173, 19.959], [1.102, 1.16, 23.874], [8.788, 1.154, 23.916], [7.715, 4.788, 19.814], [9.116, 6.407, 22.105], [3.545, 4.659, 23.912], [2.819, 10.126, 18.46], [7.857, 7.812, 19.396], [7.864, 9.624, 17.527], [3.522, 6.832, 15.091], [6.784, 9.767, 19.619], [7.348, 10.132, 14.316], [1.115, 1.276, 16.573], [6.995, 3.75, 12.673], [10.131, 0.629, 14.695], [6.605, 3.34, 14.859], [7.206, 7.685, 13.77], [10.24, 6.316, 18.338], [0.632, 9.495, 13.593], [10.138, 5.469, 14.73], [7.39, 5.64, 14.012], [0.18, 9.75, 17.977], [1.25, 7.623, 14.806], [2.294, 10.498, 14.994], [6.699, 1.58, 12.398], [0.829, 4.374, 13.023], [3.968, 4.89, 18.027]]}, "structure_after_r2SCAN": {"cell_angstrom": [10.5, 10.5, 29.0], "elements": "Si Si Si O O Si O Si O O O O O Si O Si O Si O O O Si O O Si O O O O O Si Si Si O Si Si O Si O O O O Si O Si O O O O O Si Si O O O Si Si O O O Si O O Si O O O O O O O O Hf O O O Hf O O O O O O O O O O O Hf Hf O O O O Hf O Hf Hf Hf Hf Hf O O O O Hf O Hf O Hf Hf O O O O Hf O O Hf O Hf Hf Hf O O Hf Hf O Hf Hf O O O O Hf O O O O O O O O O O O Gd Dy O Dy Dy O O Gd O Dy O O O O O O Dy Dy", "tags": "10000010011110101010001000001111110011000001101000111111111011110110100012221221221222211111122111212121121212221121112221122111221221211122122111111111111111111111", "positions_angstrom": [[4.283, 5.938, 11.796], [4.351, 6.326, 8.666], [2.448, 8.462, 7.817], [2.838, 4.144, 5.977], [7.627, 9.33, 5.119], [5.653, 1.527, 7.566], [5.223, 0.681, 8.846], [7.677, 0.293, 5.814], [6.146, 0.677, 6.247], [4.276, 4.754, 15.739], [6.61, 9.344, 12.049], [3.865, 6.278, 10.222], [4.342, 9.885, 13.225], [7.079, 5.138, 5.919], [7.92, 6.663, 9.849], [1.261, 4.443, 6.227], [0.106, 6.459, 10.103], [0.442, 7.311, 6.168], [4.351, 9.39, 10.59], [1.574, 8.473, 6.434], [0.241, 3.421, 5.426], [9.214, 2.897, 5.742], [8.881, 4.966, 11.793], [8.537, 1.519, 5.083], [8.112, 7.9, 5.749], [5.745, 7.101, 8.508], [7.882, 7.853, 7.37], [10.353, 6.924, 7.618], [9.384, 4.702, 9.14], [8.961, 10.499, 12.084], [0.559, 8.162, 10.36], [9.599, 0.086, 10.594], [9.04, 5.645, 10.428], [1.216, 8.413, 11.749], [7.291, 6.694, 8.359], [4.309, 4.074, 6.655], [1.586, 3.034, 11.481], [7.446, 0.172, 12.746], [3.362, 9.729, 8.165], [4.557, 2.524, 6.968], [8.149, 4.062, 5.358], [8.451, 0.153, 7.231], [8.473, 1.536, 8.1], [9.709, 9.036, 10.07], [3.932, -0.01, 9.48], [7.405, 5.312, 7.511], [1.51, 8.338, 9.101], [3.285, 7.091, 7.731], [7.002, 2.208, 8.17], [9.685, 7.836, 5.315], [4.991, 9.046, 12.024], [10.386, 7.04, 14.828], [5.492, 4.902, 11.83], [3.052, 5.62, 12.818], [4.898, 7.444, 12.393], [10.125, 2.219, 14.695], [1.859, 1.5, 11.207], [8.834, 1.092, 9.598], [0.579, 0.665, 10.686], [4.376, 4.826, 8.09], [3.357, 0.582, 13.79], [9.623, 7.854, 13.599], [1.198, 2.749, 14.653], [0.088, 5.589, 8.542], [0.984, 4.418, 7.846], [3.009, 1.147, 10.101], [2.217, 0.68, 12.587], [9.368, 2.627, 7.34], [3.361, 7.079, 17.147], [7.318, 6.586, 5.185], [1.026, 5.926, 5.589], [5.529, 4.662, 5.73], [1.527, 9.818, 19.655], [4.238, 6.436, 21.985], [6.726, 1.19, 23.744], [4.239, 9.935, 21.987], [6.761, 3.087, 19.612], [6.768, 6.436, 21.787], [1.521, 6.432, 21.808], [5.623, 6.618, 18.213], [6.725, 4.687, 23.742], [3.926, 1.182, 23.805], [8.445, 2.426, 18.87], [9.166, 8.184, 23.808], [1.48, 4.682, 23.764], [6.726, 8.192, 23.737], [9.495, 2.929, 21.993], [9.494, 2.784, 16.093], [4.563, 1.14, 18.161], [4.259, 8.216, 18.512], [5.585, 9.688, 17.955], [2.623, 4.886, 19.313], [2.722, 7.952, 19.744], [6.768, 9.943, 21.783], [2.777, 6.433, 23.388], [5.731, 1.016, 16.271], [1.366, 6.377, 19.692], [9.515, 4.024, 18.399], [10.613, 1.181, 22.288], [6.704, 9.822, 16.148], [8.018, 9.934, 23.372], [5.606, 8.208, 20.176], [1.522, 9.934, 21.807], [0.77, 2.92, 18.032], [10.735, 8.268, 20.11], [2.777, 2.931, 23.388], [9.519, 7.61, 16.074], [10.61, 4.68, 22.29], [9.327, 3.064, 13.562], [8.018, 6.434, 23.375], [2.777, 9.933, 23.388], [9.495, 9.932, 21.991], [8.364, 5.014, 17.106], [3.413, 2.138, 19.429], [6.77, 2.932, 21.785], [1.734, 2.988, 19.749], [5.864, 8.163, 15.322], [5.622, 3.094, 17.87], [8.018, 2.93, 23.374], [3.926, 8.183, 23.804], [5.357, 4.685, 22.268], [8.451, 4.406, 15.306], [6.881, 6.392, 19.725], [1.522, 2.927, 21.806], [4.241, 2.934, 21.989], [9.69, 8.215, 17.964], [4.986, 2.831, 15.58], [5.521, 4.721, 20.133], [5.356, 8.187, 22.266], [5.358, 1.185, 22.268], [4.134, 1.96, 13.995], [1.481, 8.184, 23.765], [9.164, 4.68, 23.806], [3.394, 2.048, 16.744], [10.611, 8.183, 22.29], [10.734, 4.577, 20.172], [0.732, 1.131, 20.172], [5.892, 1.197, 19.899], [1.482, 1.185, 23.765], [9.168, 1.18, 23.806], [8.052, 4.783, 19.688], [9.496, 6.433, 21.996], [3.924, 4.685, 23.803], [3.149, 10.141, 18.438], [8.203, 7.822, 19.313], [8.171, 9.632, 17.453], [3.78, 6.846, 15.082], [7.138, 9.789, 19.542], [7.535, 10.126, 14.276], [1.404, 1.17, 16.62], [7.119, 3.72, 12.644], [10.31, 0.619, 14.796], [6.768, 3.302, 14.819], [7.378, 7.66, 13.718], [10.602, 6.376, 18.204], [0.755, 9.481, 13.631], [10.293, 5.424, 14.67], [7.494, 5.609, 14.017], [0.521, 9.761, 17.902], [1.44, 7.567, 14.734], [2.487, 10.408, 14.97], [6.83, 1.561, 12.358], [1.17, 4.293, 13.172], [4.312, 4.913, 18.002]]}, "notes_on_the_results": {"known_limit": "Where our DFT code holds a lanthanide's 4f shell in the core, it uses pslibrary's PAW files with an added f projector. That projector was set by agreement with VASP, so a repeat in VASP isn't wholly independent. "}, "run_times": ["melt and quench of 2 cells with the learned potential PET-MAD, 64 runs (164 atoms): 3,601 to 6,739 s each on 4 vCPUs (AMD EPYC).", "r²SCAN relaxation in VASP, 128 runs (164 atoms): 1,107 to 6,938 s each on 16 vCPUs (AMD EPYC, Intel Xeon).", "HSE06 single point in VASP, 4 runs (164 atoms): 1,391 to 2,169 s each on 16 vCPUs (AMD EPYC, Intel Xeon)."]}